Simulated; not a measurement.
{"formula": "BaPt2SbAs", "space_group": "P2_1/m", "property": "Bader charges", "method": {"name": "r²SCAN, with Bader's analysis of the density", "program": "our DFT code", "known_error": "In our tests on over 100 crystals, our DFT code's and VASP's mean charges of an element differed by 0.01 e in the median, and by about 0.3 e at most, in perchlorates, where our DFT code's match a calculation with all the electrons."}, "notes": ["Sites are numbered by element in the order of the structure's list, and are given only where an element's atoms differ by 0.05 e or more.", "A Bader charge is not an oxidation state: in a salt it's usually smaller, and in an alloy it also counts how the atoms share the space.", "Our own script averages the atoms' charges, and gives any maximum of the density on a bond between two like atoms of a non-metal or metalloid to those atoms.", "Electrons between the atoms, as in an electride, count as an atom's unless the density has a maximum there.", "The values leave out spin–orbit coupling."], "structure": {"cell": {"a": 4.73, "b": 4.665, "c": 10.316, "beta": 91.62}, "sites": [["Ba", "2e", 0.2423, 0.25, 0.2621], ["Pt", "2e", 0.254, 0.25, 0.6004], ["Pt", "2e", 0.8027, 0.25, 0.0025], ["Sb", "2e", 0.2874, 0.25, 0.8726], ["As", "2e", 0.7504, 0.25, 0.5002]], "relaxed_in": "r²SCAN", "starting_structure": "a calculated one from the Open Quantum Materials Database"}, "values": {"mean_charges_e": {"Ba": 1.32, "Pt": -0.78, "Sb": 0.31, "As": -0.07}, "charges_of_unlike_sites_e": {"Pt1": -0.73, "Pt2": -0.84}, "mean_basin_volumes_Å3": {"Ba": 24.4, "Pt": 23.6, "Sb": 23.3, "As": 19.0}}, "ground_state": {"method": "r²SCAN", "program": "our DFT code", "energy_above_hull_meV_per_atom": 0, "magnetic_order": "none"}, "run_times": {"this_property": ["Our DFT code, r²SCAN single point with Bader charges (10 atoms, 384 k-points): 21 s on 16 vCPUs (AMD EPYC)."]}}